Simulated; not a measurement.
{"formula": "As2O3", "space_group": "C2", "property": "spin–orbit splittings at the band edges", "method": {"name": "r²SCAN with spin–orbit coupling", "program": "dft", "known_error": "In our tests on 11 semiconductors with no atom heavier than tellurium, r²SCAN's split-off energies were typically 5% under the measured ones (in Carrier and Wei, arXiv:cond-mat/0403409), while its gaps are usually too narrow, and its spin splittings have had only one test against measurement (Sakano et al., arXiv:1205.3005)."}, "notes": ["The bands, and so the gap, were made self-consistent with spin–orbit coupling, with no atom moved.", "Coordinates of k are in the reciprocal axes of the conventional cell.", "The remaining notes are on the crystal's structure and ground state.", "The gap in r²SCAN+rVV10 is typically 20 to 30% too narrow, by our tests."], "values": {"r²SCAN_gap_without_the_coupling_eV": 3.72, "r²SCAN_gap_with_the_coupling_eV": 3.72, "valence_top_at": "Γ", "conduction_bottom_at": "near k = (0.96, 0, 0)", "valence_spin_splitting_meV": 0, "valence_spin_splitting_coefficient_α_eV_Å": 0.05, "conduction_spin_splitting_meV": 9, "conduction_spin_splitting_coefficient_α_eV_Å": 0.14}, "measured": ["Measured on As2O3 (phase not stated): band gap 4.0 eV.", "Measured on As2O3 (monoclinic, P21/c): band gap 4.0 eV."], "structure": {"cell": {"a": 8.395, "b": 4.463, "c": 5.218, "beta": 122.46}, "sites": [["As", "4c", 0.2197, 0, 0.1869], ["O", "2a", 0, 0.1994, 0], ["O", "4c", 0.1514, 0.7976, 0.8418]], "relaxed_in": "r²SCAN+rVV10", "starting_structure": "a calculated one from the Alexandria database"}, "ground_state": {"method": "r²SCAN+rVV10", "program": "dft", "energy_above_hull_meV_per_atom": 15, "magnetic_order": "none"}, "notes_on_the_results": {"notes": ["Without the coupling, neither edge is a threefold level that lies clear of the other bands, so no split-off energy is given.", "Spins at the valence edge: the band's two branches lie within 1 meV of each other. Near Γ they part by 2αk, with a linear coefficient α of 0.05 eV Å along [1 0 −2] and next to nothing across it. The spins keep mostly to one axis, roughly along [1 0 1]. Their component along it makes up 98% of their squared length, with each direction of k weighted by its splitting squared. Rashba's pattern makes up 47% of the spins' squared length, with the same weights.", "Spins at the conduction edge: the band's two branches lie 8.8 meV apart. The edge lies 0.037 Å⁻¹ from the zone-boundary point k = (1, 0, 0), where time reversal makes them meet, and 2.6 meV lower than the band there. Near that point they part by 2αk, with a linear coefficient α of 0.14 eV Å roughly along [2 0 3], 0.05 roughly along [2 0 −3], and next to nothing at right angles to both. The spins turn the opposite way to k as k goes round the point, in Dresselhaus's pattern. Their component along any one axis makes up at most 86% of their squared length, with each direction of k weighted by its splitting squared. Rashba's pattern makes up 1% of the spins' squared length, with the same weights.", "The remaining notes are on the crystal's structure and ground state.", "The crystal's relaxation began in space group P1 with 5 atoms in the primitive cell, and ended within 0.03 Å of the higher symmetry of space group C2.", "The crystal lies 15 meV per atom above another structure of this formula, a measured one (COD 9009693) in space group P2_1/c."]}, "run_times": {"this_property": ["r²SCAN single point, 2 runs (5 atoms): 9 s (5×5×5 k-mesh) and 17 s (504 k-points) on 4 vCPUs (AMD EPYC).", "r²SCAN single point with band energies, 3 runs (5 atoms, 5×5×5 k-mesh): from 6 s (bands at 15 k-points) to 16 s (bands at 373 k-points) on 4 vCPUs (AMD EPYC), summing to 31 s.", "r²SCAN+SOC single point with band energies (5 atoms, 5×5×5 k-mesh, with a search for the band edges over many further k-points): 11 s on 16 vCPUs (AMD EPYC).", "Together these used 6.7 vCPU-minutes."]}}